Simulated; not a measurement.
{"formula": "NiPtZn", "space_group": "Cm", "property": "magnetic moments under pressure", "method": {"name": "r²SCAN, from cells of slightly less and more volume with the shape and atoms relaxed, at 0 K", "program": "dft", "known_error": "In our tests of r²SCAN on three strongly magnetic metals, the net moment's fall with pressure was within 12% of the measured one in two of them, but three times too small in YFe₂, and in 29 crystals whose d ln m/d ln V was 1 or more, another meta-GGA found no magnetic order in half, and typically differed by a factor of two in the rest."}, "notes": ["The values leave out spin–orbit coupling.", "The remaining notes are on the crystal's structure and ground state.", "r²SCAN can give a metal moments that are too large, or that the real one lacks, and can choose the wrong order."], "structure": {"cell": {"a": 7.996, "b": 3.829, "c": 5.265, "beta": 103.89}, "sites": [["Ni", "2a", 0, 0, 0], ["Ni", "2a", 0.3286, 0, 0.1551], ["Pt", "2a", 0.3407, 0, 0.6713], ["Pt", "2a", 0.657, 0, 0.3132], ["Zn", "2a", 0.6738, 0, 0.8373], ["Zn", "2a", 0.9938, 0, 0.4827]], "relaxed_in": "r²SCAN", "starting_structure": "a calculated one from the Alexandria database"}, "values": {"log_moment_slope_with_log_volume": 1.79, "hydrostatic_bulk_modulus_GPa": 195}, "ground_state": {"method": "r²SCAN", "program": "dft", "energy_above_hull_meV_per_atom": 60, "magnetic_order": "ferromagnetic"}, "notes_on_the_results": {"notes": ["With 2% less and more volume (steps of 0.02 in ln V), and the shape and atoms relaxed, in the same magnetic order, the pressure changes by +4.10 and −3.71 GPa, which is a bulk modulus of 195 GPa. Each 1% of volume changes a by 0.34%, b by 0.30% and c by 0.36%, and the angles too.", "The integral of the spin density's size, which is 0.29 μB per atom, changes by −3.80% when squeezed and by +3.36% when stretched, so d ln m/d ln V is 1.79. The net moment changes by −0.024 and +0.021 μB per formula unit."]}, "run_times": {"this_property": ["r²SCAN relaxation in a fixed cell, 9 runs (6 atoms, 1,280 k-points, spin-polarised): from 28 s (2 steps) to 57 s (3 steps) on 16 vCPUs, summing to 6.3 min."]}}